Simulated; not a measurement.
{"formula": "FeCo2", "space_group": "P-3m1", "property": "electric field gradients and quadrupole couplings", "method": {"name": "r²SCAN", "program": "dft", "known_error": "In our tests on 74 crystals, none a known magnet or with a U, 83 quadrupole couplings lay typically 10% from the measured ones, but small ones can be far off, and in four salts with nearly degenerate d orbitals Fe's Mössbauer splittings were mostly 1.6 to 3 times too large."}, "notes": ["The gradients are for atoms at rest. Vzz is the tensor's principal value of largest size. A coupling is the size of eQVzz/h, for the isotope's tabulated quadrupole moment Q (Stone, IAEA, INDC(NDS)-0833, 2021). A site's number counts its element's sites in the structure's order.", "The gradients are those of the magnetic state, whose order, uneven filling of the orbitals or slight distortion can give a site a gradient or an asymmetry that the structure's symmetry forbids. Where it makes a site's atoms differ, the largest is given. An NQR line leaves out the hyperfine field of that order, which would split it.", "The remaining notes are on the crystal's structure and ground state.", "r²SCAN puts the magnetic metals Cr, Fe and Co too low in energy beside many of their compounds, so one that has been made can seem unstable, most of all where that element is among its competing phases.", "r²SCAN can give a metal moments that are too large, or that the real one lacks, and can choose the wrong order."], "caution": "Some of these results are doubtful; see the notes after them.", "values": {"sites": {"Fe": {"Vzz_1e21_V_per_m2": 0.11, "asymmetry": 0.0}, "Co1": {"Vzz_1e21_V_per_m2": 1.43, "asymmetry": 0.0, "Vzz_axis": "along c (towards a neighbouring Co)", "isotope": "59Co", "quadrupole_coupling_size_MHz": 14.5, "highest_NQR_line_MHz": 3.12}, "Co2": {"Vzz_1e21_V_per_m2": 1.08, "asymmetry": 0.0, "Vzz_axis": "along c (towards a neighbouring Co)", "isotope": "59Co", "quadrupole_coupling_size_MHz": 11.0, "highest_NQR_line_MHz": 2.35}, "Co3": {"Vzz_1e21_V_per_m2": -0.35, "asymmetry": 0.0, "Vzz_axis": "along c (towards a neighbouring Fe)", "isotope": "59Co", "quadrupole_coupling_size_MHz": 3.54, "highest_NQR_line_MHz": 0.758}}}, "structure": {"cell": {"a": 3.992, "c": 4.891}, "sites": [["Fe", "2d", "1/3", "2/3", 0.1689], ["Co", "1a", 0, 0, 0], ["Co", "1b", 0, 0, 0.5], ["Co", "2d", "1/3", "2/3", 0.6682]], "relaxed_in": "r²SCAN", "starting_structure": "a calculated one from the Alexandria database"}, "ground_state": {"method": "r²SCAN", "program": "dft", "energy_above_hull_meV_per_atom": 22, "magnetic_order": "ferromagnetic"}, "notes_on_the_results": {"notes": ["At Co3, a coarser mesh of k-points changes the gradient by 10%.", "By Löwdin's projections, Co1's d orbitals hold 7.76 electrons, and dxy + dx²−y² − (dxz + dyz)/2 − dz² is +0.05, with z along the axis of Vzz; Co2's d orbitals hold 7.70 electrons, and dxy + dx²−y² − (dxz + dyz)/2 − dz² is +0.04, with z along the axis of Vzz; Co3's d orbitals hold 7.75 electrons, and dxy + dx²−y² − (dxz + dyz)/2 − dz² is −0.02, with z along the axis of Vzz. These counts move charge from anions to cations, so they compare only between sites with like neighbours, and to about 0.03 electron. A positive imbalance makes Vzz more positive, but uneven p orbitals, which aren't counted, often outweigh it.", "At Fe, a coarser mesh of k-points may change the gradient by up to a quarter, or by 0.04 × 10²¹ V/m² where it is small.", "The remaining notes are on the crystal's structure and ground state.", "Another structure of this formula, one from Alexandria in space group P4/mmm, lies 10 meV per atom below the crystal."]}, "run_times": {"this_property": ["r²SCAN single point with electric field gradients, 2 runs (6 atoms, spin-polarised): 39 s (3,159 k-points) and 82 s (6,174 k-points) on 16 vCPUs (AMD EPYC).", "r²SCAN single point (6 atoms, 1,470 k-points, spin-polarised): 76 s on 4 vCPUs (AMD EPYC).", "Together these used 37 vCPU-minutes."]}}